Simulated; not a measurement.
{"formula": "TaPdAl2", "space_group": "P4/mmm", "property": "electric field gradients and quadrupole couplings", "method": {"name": "r²SCAN", "program": "our DFT code", "known_error": "In our tests on 74 crystals, 83 quadrupole couplings of various elements lay typically 10% from the measured ones, and within 25% four times in five, though small ones can be far off."}, "notes": ["The gradients are for atoms at rest. Vzz is the tensor's principal value of largest size. A coupling is the size of eQVzz/h, for the isotope's tabulated quadrupole moment Q (Stone, IAEA, INDC(NDS)-0833, 2021).", "Spin–orbit coupling is left out, which can move the gradients at and beside Ta. In our tests it moved some heavy elements' by next to nothing, and Bi's in Bi₂Se₃ by over half.", "The gradient at Pd is what is left of large parts that cancel. In our repeats of gradients over 0.3 × 10²¹ V/m² that passed our other checks, our DFT code's and VASP's sizes differed by over a quarter at 3 of 36 sites of Pd and 12 of 55 of Pt."], "caution": "Some of these results are doubtful; see the notes after them.", "values": {"sites": {"Ta": {"Vzz_1e21_V_per_m2": 16.2, "asymmetry": 0.0, "isotope": "181Ta", "quadrupole_coupling_size_MHz": 1244, "highest_NQR_line_MHz": 267}, "Pd": {"Vzz_1e21_V_per_m2": 6.27, "asymmetry": 0.0, "isotope": "105Pd", "quadrupole_coupling_size_MHz": 100, "highest_NQR_line_MHz": 30.0}, "Al": {"Vzz_1e21_V_per_m2": -1.03, "asymmetry": 0.0, "Vzz_axis": "along c", "isotope": "27Al", "quadrupole_coupling_size_MHz": 3.66, "highest_NQR_line_MHz": 1.1}}}, "structure": {"cell": {"a": 2.883, "c": 7.381}, "sites": [["Ta", "1a", 0, 0, 0], ["Pd", "1b", 0, 0, 0.5], ["Al", "2h", 0.5, 0.5, 0.274]], "relaxed_in": "r²SCAN", "starting_structure": "a calculated one from the Alexandria database"}, "ground_state": {"method": "r²SCAN", "program": "our DFT code", "energy_above_hull_meV_per_atom": 66, "magnetic_order": "none"}, "notes_on_the_results": {"notes": ["By Löwdin's projections, Al's p orbital along the axis of Vzz holds 0.83 electrons, and the two across it 0.74 each on average. These counts move charge from anions to cations, so they compare only between sites with like neighbours, and to about 0.03 electron. In our tests an imbalance of under 0.2 electron followed the gradient poorly.", "At Ta and Pd, a coarser mesh of k-points may change the gradient by up to a quarter, or by 0.04 × 10²¹ V/m² where it is small."]}, "run_times": {"this_property": ["Our DFT code, r²SCAN single point with electric field gradients (4 atoms, 16,038 k-points): 12 s on 16 vCPUs (AMD EPYC).", "Our DFT code, r²SCAN single point with electric field gradients (4 atoms, 6,272 k-points): 12 s on 4 vCPUs (AMD EPYC).", "Our DFT code, r²SCAN single point (4 atoms, 3,468 k-points): 6 s on 4 vCPUs (AMD EPYC).", "Together these used 4.4 vCPU-minutes."]}}